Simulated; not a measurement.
{"formula": "Mg2Sn2As3P", "space_group": "C2", "property": "quasiparticle band gap", "method": {"name": "G₀W₀ from r²SCAN, without phonons or spin–orbit coupling, but for the values that name the coupling", "program": "dft", "known_error": "In our tests on 16 semiconductors with heavy atoms, none an oxide, G₀W₀ from r²SCAN missed the measured band gap by 0.2 eV on average without spin–orbit coupling, and by 0.13 with it."}, "notes": ["For the gap with spin–orbit coupling, each band edge is moved as the coupling moves it in r²SCAN.", "The DFT code gives the quasiparticle levels, and our own scripts extrapolate them in plane waves and k-points and interpolate them onto a denser mesh of k-points."], "structure": {"cell": {"a": 13.186, "b": 6.044, "c": 6.004, "beta": 116.86}, "sites": [["Mg", "4c", 0.121, 0, 0.8629], ["Sn", "4c", 0.1242, 0.5105, 0.3777], ["As", "2a", 0, 0.2578, 0], ["As", "4c", 0.2502, 0.2579, 0.7533], ["P", "2b", 0, 0.7493, 0.5]], "relaxed_in": "r²SCAN+rVV10", "starting_structure": "a calculated one from the Open Quantum Materials Database"}, "values": {"band_gap_eV": 1.67, "gap_type": "direct", "valence_top_at": "Γ", "conduction_bottom_at": "Γ", "least_direct_gap_eV": 1.67, "numerical_error_eV": 0.06, "quasiparticle_weight_at_valence_top": 0.76, "quasiparticle_weight_at_conduction_bottom": 0.78, "gap_between_the_same_states_in_r²SCAN_eV": 1.21, "gap_between_the_same_states_with_bare_exchange_eV": 6.1, "band_gap_with_spin_orbit_eV": 1.62, "least_direct_gap_with_spin_orbit_eV": 1.62}, "ground_state": {"method": "r²SCAN+rVV10", "program": "dft", "energy_above_hull_meV_per_atom": 2, "band_gap_eV": 1.18, "band_gap_with_spin_orbit_eV": 1.13, "magnetic_order": "none"}, "notes_on_the_results": {"notes": ["G₀W₀ starts from r²SCAN without rVV10, whose gap on this structure is 1.21 eV.", "On 64 k-points, with the screening and the empty bands cut off at 100 eV, G₀W₀'s gap is an unconverged 1.67 eV. Extrapolating the mesh, from 32 and 64 points, changes that by +0.02 eV. Extrapolating the basis, by runs with harder PAW files and cutoffs of up to 260 eV on a coarser mesh, and by a remainder that is fitted to higher cutoffs in small cells, changes it by −0.02 eV. The numerical error is about ±0.06 eV, mostly from the basis."]}, "run_times": {"this_property": ["G₀W₀@r²SCAN quasiparticle energies with their ground state, 3 runs (8 atoms): from 24 s (32 k-points, 534 bands, 100 eV screening cutoff) to 63 s (4×4×4 k-mesh, 534 bands, 100 eV screening cutoff) on 16 vCPUs (AMD EPYC), summing to 1.9 min.", "G₀W₀@r²SCAN quasiparticle energies with their ground state, 3 runs (8 atoms, 4 k-points): from 12 s (534 bands, 100 eV screening cutoff) to 27 s (1,084 bands, 165 eV screening cutoff) on 4 vCPUs (AMD EPYC), summing to 51 s.", "r²SCAN+rVV10 single point with band energies (8 atoms, 50 k-points, bands at 24 k-points): 12 s on 4 vCPUs (Intel Xeon Platinum 8488C).", "r²SCAN single point, 2 runs (8 atoms): 10 s (50 k-points) and 17 s (200 k-points) on 4 vCPUs (AMD EPYC).", "r²SCAN single point with band energies, 2 runs (8 atoms, 50 k-points): 8 s (bands at 5 k-points) and 20 s (bands at 106 k-points) on 4 vCPUs (AMD EPYC).", "r²SCAN+SOC single point with band energies (8 atoms, 50 k-points, with a search for the band edges over many further k-points): 41 s on 4 vCPUs (Intel Xeon Platinum 8488C).", "Together these used 41 vCPU-minutes."]}}